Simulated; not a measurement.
{"formula": "Ca2LaNi4In2", "space_group": "C2/m", "property": "optical response and colour of a metal", "method": {"name": "r²SCAN", "program": "dft", "known_error": "In our tests on 21 metals, its reflectance near 633 nm missed the measured one by 4 percentage points in the median, but by 19 to 28 in copper, TiN and AuAl₂, and in an earlier test by 38 in VN."}, "notes": ["The spectrum is that of independent particles, without local fields or spin–orbit coupling. The free electrons' damping isn't calculated, but taken as 0.1 eV. The transitions between bands are smeared by 0.1 eV, and their lifetimes, which would smooth peaks and dips, are left out.", "A reflectance is a flat surface's at normal incidence, and the colour is that of its mirror reflection in daylight. They and ε are means over polarisations. The film is free-standing and has that mean ε, and the sunlight is AM1.5G. The sphere is far smaller than the wavelength, and a value for a range is a mean over photon energy.", "r²SCAN misplaces the f levels of La, so the transitions from or to them are unreliable.", "The lowest plasmon is taken as the first energy at which ε₁ rises through zero with an ε₂ under 2, or under 5 if that zero is sharp. The strongest peak of energy loss can lie far higher. Over 8 eV ε₁ often grazes zero, so the plasmon can be many eV wide, and another zero could have counted. Its energy hasn't been tested against measurement."], "structure": {"cell": {"a": 10.064, "b": 4.379, "c": 8.434, "beta": 97.6}, "sites": [["Ca", "4i", 0.3687, 0, 0.6128], ["La", "2a", 0, 0, 0], ["Ni", "4i", 0.0754, 0, 0.6295], ["Ni", "4i", 0.2547, 0, 0.9192], ["In", "4i", 0.325, 0, 0.2276]], "relaxed_in": "r²SCAN", "starting_structure": "a calculated one from the Open Quantum Materials Database"}, "values": {"unscreened_plasma_energy_of_free_electrons_eV": 3.55, "least_unscreened_plasma_energy_over_polarisations_eV": 2.52, "polarisation_of_plasmon_and_onset": "in the direction in which the crystal conducts best", "lowest_plasmon_eV": 11.51, "interband_onset_eV": null, "reflectance_percent": {"450 nm": 53, "550 nm": 55, "633 nm": 57, "650 nm": 56}, "permittivity_at_633_nm": {"ε1": -4.2, "ε2": 17}, "interband_ε2": {"0.5 eV": 79, "0.75 eV": 39, "1 eV": 23, "1.25 eV": 18, "1.5 eV": 17, "2 eV": 16, "3 eV": 8.8, "5 eV": 4.4}, "plasmonic_quality_−ε1/ε2_at_633_nm": 0.25, "colour_CIELAB": {"L*": 79, "a*": 0, "b*": 2, "C*": 2}, "sunlight_absorbed_by_an_opaque_piece_percent": 40, "daylight_through_a_10_nm_film_percent": 29, "width_of_hyperbolic_range_eV": 0.0, "absorption_of_a_small_sphere_in_water_um2_per_um3": {"400 to 700 nm": 22, "700 to 1350 nm": 6.7}, "mean_interband_ε2_from_800_to_2500_nm": 31}, "ground_state": {"method": "r²SCAN", "program": "dft", "energy_above_hull_meV_per_atom": 95, "magnetic_order": "none"}, "notes_on_the_results": {"notes": ["The free electrons' plasma energy is 3.55 eV (4.6 along b, 3.2 at 42° from c and 2.5 at 34° from a). The plasmon is given for light polarised in the direction in which the crystal conducts best. That polarisation's ε₁ first rises through zero at 4.85 eV, but with an ε₂ of 4.1 that is too damped to count as a plasmon. With such a loss a zero counts only if its width is under a fifth of its energy, and this one's width is 3.40 eV. The lowest zero that is sharp, or has little loss, is the plasmon at 11.51 eV.", "For light polarised in the direction in which the crystal conducts best, the ε₂ of the transitions between bands is already over 1 at 0.3 eV, the lowest energy that is looked at, so no onset is given. A clear window, in which it stays under 1 just above the plasmon, is looked for only where the plasmon lies under 5 eV.", "At 633 nm, by axis, ε is −8.5 + 20i at 27° from c, −4.4 + 14i along b and 0.34 + 18i at 19° from a. Depending on the polarisation, the reflectance runs from 52 to 63%, a contrast of 11 points.", "The absorption of a small sphere of it in water has no strong, clear peak between 0.5 and 5 eV, but rises to 84 μm² per μm³ by 5 eV. The sphere's plasmon needs ε₁ near −3.5 and a small ε₂.", "From 1.21 eV to 2.01 eV, ε₁ is negative for one polarisation and positive for another, and that is the widest of several such stretches. But to count as hyperbolic it has to be larger in size than ε₂ in both, and no such range is 0.05 eV wide. Within that stretch it comes nearest at 1.56 eV, where ε is −8.7 + 13i along b and 5.8 + 18i at 17° from a."]}, "run_times": {"this_property": ["r²SCAN single point with independent-particle optics (9 atoms, 300 k-points, 161 bands, k·p interpolation between the k-points): 2.5 min on 4 vCPUs (AMD EPYC)."]}}